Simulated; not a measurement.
{"series": "Binding of C₅H₇O₂⁻, to give M(III) with 2 × acetylacetonate, at a net charge of +1", "what_changes": "the element M", "about": "These values are gathered from the members' own records, and the series may have further members that aren't given here. A pair of members is compared in the methods that have both. The methods disagree on it if two put it in opposite orders, each by more than any stated margin, and it's otherwise too close to tell if one is within that margin. Signs are counted likewise. A percentage is null where the mean size is within the margin. Agreement between methods doesn't show that they're right.", "quantities": [{"quantity": "log₁₀ K of binding, with 12 outer waters", "methods_and_checks": ["Single points in def2-TZVPD and SMD water, with any CCSD(T) in a local approximation (DLPNO) and near its basis limit, on B3LYP-D4's structures and vibrations of the lowest forms that a learned potential proposed, at 25 °C. Any CCSD(T) has ωB97M-V's outer waters. All methods share their arrangements, which scatter by about 6 kJ/mol a solute, so small differences between members may be chance. Against 553 binding constants that were measured, or follow from measured constants, ωB97M-V's values with 12 outer waters were 2.5 powers of ten off on average (50% of their mean size), with a mean error of +1.8. The other methods' average misses were: PBE0-D3(BJ) 3.3, r²SCAN-D4 2.9, CCSD(T) 2.5 (on 131). Between like-charged cases that differ only in the ion or the ligand, the 2741 changes were off by 67% of their measured mean size, and 92% of the 1754 of a power of ten or more had the right sign. Within one oxidation state, the 2708 changes were off by 67% of their measured mean size, and 92% of the 1736 of a power of ten or more had the right sign. The check of ωB97M-V, whose marks were 2 powers of ten, 50% and 85%, was missed."], "members": [{"member": "Al", "note": "[Al(C₅H₇O₂)(H₂O)₄]²⁺ + C₅H₇O₂⁻ ⇌ [Al(C₅H₇O₂)₂(H₂O)₂]⁺ + 2 H₂O. Its record lists a doubt.", "ωB97M-V": 8.5, "PBE0-D3(BJ)": 8.8, "r²SCAN-D4": 8.0}, {"member": "Fe", "note": "[Fe(C₅H₇O₂)(H₂O)₄]²⁺ + C₅H₇O₂⁻ ⇌ [Fe(C₅H₇O₂)₂(H₂O)₂]⁺ + 2 H₂O.", "ωB97M-V": 11.2, "PBE0-D3(BJ)": 11.6, "r²SCAN-D4": 11.3}, {"member": "Ga", "note": "[Ga(C₅H₇O₂)(H₂O)₄]²⁺ + C₅H₇O₂⁻ ⇌ [Ga(C₅H₇O₂)₂(H₂O)₂]⁺ + 2 H₂O.", "ωB97M-V": 11.0, "PBE0-D3(BJ)": 11.4, "r²SCAN-D4": 10.4}, {"member": "Ru", "note": "[Ru(C₅H₇O₂)(H₂O)₄]²⁺ + C₅H₇O₂⁻ ⇌ [Ru(C₅H₇O₂)₂(H₂O)₂]⁺ + 2 H₂O.", "ωB97M-V": 12.9, "PBE0-D3(BJ)": 14.8, "r²SCAN-D4": 15.0}, {"member": "In", "note": "[In(C₅H₇O₂)(H₂O)₄]²⁺ + C₅H₇O₂⁻ ⇌ [In(C₅H₇O₂)₂(H₂O)₂]⁺ + 2 H₂O. Its record lists a doubt.", "ωB97M-V": 7.0, "PBE0-D3(BJ)": 6.8, "r²SCAN-D4": 6.6}, {"member": "Ce", "note": "[Ce(C₅H₇O₂)(H₂O)₆]²⁺ + C₅H₇O₂⁻ ⇌ [Ce(C₅H₇O₂)₂(H₂O)₄]⁺ + 2 H₂O.", "ωB97M-V": 9.0, "PBE0-D3(BJ)": 9.7, "r²SCAN-D4": 8.9}], "agreement": {"margin": 0.5, "all methods": {"on_each_member's_sign": {"agree": 6, "disagree": 0}, "on_each_pair's_order": {"agree": 13, "disagree": 0, "too_close_to_tell": 2}}, "PBE0-D3(BJ) against ωB97M-V": {"on_each_member's_sign": {"agree": 6, "disagree": 0}, "on_each_pair's_order": {"agree": 13, "disagree": 0, "too_close_to_tell": 2}, "mean_difference": 0.583, "mean_absolute_difference_as_percent_of_the_mean_size": 6.5, "mean_absolute_difference_in_changes_between_members_as_percent_of_their_mean_size": 29.5}, "r²SCAN-D4 against ωB97M-V": {"on_each_member's_sign": {"agree": 6, "disagree": 0}, "on_each_pair's_order": {"agree": 13, "disagree": 0, "too_close_to_tell": 2}, "mean_difference": 0.1, "mean_absolute_difference_as_percent_of_the_mean_size": 6.4, "mean_absolute_difference_in_changes_between_members_as_percent_of_their_mean_size": 39.4}}}, {"quantity": "log₁₀ K of binding, with no outer waters", "methods_and_checks": ["Single points in def2-TZVPD and SMD water, with any CCSD(T) in a local approximation (DLPNO) and near its basis limit, on B3LYP-D4's structures and vibrations of the lowest forms that a learned potential proposed, at 25 °C. Each species' form was chosen by ωB97M-V, allowing for outer waters, and so needn't be its lowest without them, or in another method. Against 553 binding constants that were measured, or follow from measured constants, ωB97M-V's values with no outer waters were 9.3 powers of ten off on average (185% of their mean size), with a mean error of +9.3. The other methods' average misses were: PBE0-D3(BJ) 10.0, r²SCAN-D4 10.1, LC-ωPBE-D3(BJ) 10.4, CCSD(T) 9.1 (on 188). Between like-charged cases that differ only in the ion or the ligand, the 2741 changes were off by 121% of their measured mean size, and 93% of the 1754 of a power of ten or more had the right sign. Within one oxidation state, the 2708 changes were off by 120% of their measured mean size, and 93% of the 1736 of a power of ten or more had the right sign. The check of ωB97M-V, whose marks were 2 powers of ten, 50% and 85%, was missed."], "members": [{"member": "Al", "note": "[Al(C₅H₇O₂)(H₂O)₄]²⁺ + C₅H₇O₂⁻ ⇌ [Al(C₅H₇O₂)₂(H₂O)₂]⁺ + 2 H₂O. Its record lists a doubt.", "ωB97M-V": 20.9, "PBE0-D3(BJ)": 20.6, "r²SCAN-D4": 20.2, "LC-ωPBE-D3(BJ)": 21.4}, {"member": "Fe", "note": "[Fe(C₅H₇O₂)(H₂O)₄]²⁺ + C₅H₇O₂⁻ ⇌ [Fe(C₅H₇O₂)₂(H₂O)₂]⁺ + 2 H₂O.", "ωB97M-V": 21.8, "PBE0-D3(BJ)": 21.8, "r²SCAN-D4": 22.0, "LC-ωPBE-D3(BJ)": 22.4}, {"member": "Ga", "note": "[Ga(C₅H₇O₂)(H₂O)₄]²⁺ + C₅H₇O₂⁻ ⇌ [Ga(C₅H₇O₂)₂(H₂O)₂]⁺ + 2 H₂O.", "ωB97M-V": 20.6, "PBE0-D3(BJ)": 20.3, "r²SCAN-D4": 20.2, "LC-ωPBE-D3(BJ)": 21.1}, {"member": "Ru", "note": "[Ru(C₅H₇O₂)(H₂O)₄]²⁺ + C₅H₇O₂⁻ ⇌ [Ru(C₅H₇O₂)₂(H₂O)₂]⁺ + 2 H₂O.", "ωB97M-V": 23.7, "PBE0-D3(BJ)": 24.6, "r²SCAN-D4": 26.2, "LC-ωPBE-D3(BJ)": 24.1}, {"member": "In", "note": "[In(C₅H₇O₂)(H₂O)₄]²⁺ + C₅H₇O₂⁻ ⇌ [In(C₅H₇O₂)₂(H₂O)₂]⁺ + 2 H₂O. Its record lists a doubt.", "ωB97M-V": 17.5, "PBE0-D3(BJ)": 17.3, "r²SCAN-D4": 17.2, "LC-ωPBE-D3(BJ)": 18.0}, {"member": "Ce", "note": "[Ce(C₅H₇O₂)(H₂O)₇]²⁺ + C₅H₇O₂⁻ ⇌ [Ce(C₅H₇O₂)₂(H₂O)₄]⁺ + 3 H₂O.", "ωB97M-V": 11.1, "PBE0-D3(BJ)": 11.5, "r²SCAN-D4": 10.8, "LC-ωPBE-D3(BJ)": 12.5}], "agreement": {"margin": 0.5, "all methods": {"on_each_member's_sign": {"agree": 6, "disagree": 0}, "on_each_pair's_order": {"agree": 14, "disagree": 0, "too_close_to_tell": 1}}, "PBE0-D3(BJ) against ωB97M-V": {"on_each_member's_sign": {"agree": 6, "disagree": 0}, "on_each_pair's_order": {"agree": 14, "disagree": 0, "too_close_to_tell": 1}, "mean_difference": 0.0833, "mean_absolute_difference_as_percent_of_the_mean_size": 1.8, "mean_absolute_difference_in_changes_between_members_as_percent_of_their_mean_size": 10.9}, "r²SCAN-D4 against ωB97M-V": {"on_each_member's_sign": {"agree": 6, "disagree": 0}, "on_each_pair's_order": {"agree": 14, "disagree": 0, "too_close_to_tell": 1}, "mean_difference": 0.167, "mean_absolute_difference_as_percent_of_the_mean_size": 3.8, "mean_absolute_difference_in_changes_between_members_as_percent_of_their_mean_size": 23.4}, "LC-ωPBE-D3(BJ) against ωB97M-V": {"on_each_member's_sign": {"agree": 6, "disagree": 0}, "on_each_pair's_order": {"agree": 14, "disagree": 0, "too_close_to_tell": 1}, "mean_difference": 0.65, "mean_absolute_difference_as_percent_of_the_mean_size": 3.4, "mean_absolute_difference_in_changes_between_members_as_percent_of_their_mean_size": 7.0}}}, {"quantity": "the product's shortest bond from the centre to that ligand, in Å", "methods_and_checks": ["B3LYP-D4 in C-PCM water, with no outer waters. Each species' form was chosen by ωB97M-V, allowing for outer waters, and so needn't be its lowest without them, or in another method."], "members": [{"member": "Al", "note": "In [Al(C₅H₇O₂)₂(H₂O)₂]⁺.", "B3LYP-D4": 1.85}, {"member": "Fe", "note": "In [Fe(C₅H₇O₂)₂(H₂O)₂]⁺.", "B3LYP-D4": 1.963}, {"member": "Ga", "note": "In [Ga(C₅H₇O₂)₂(H₂O)₂]⁺.", "B3LYP-D4": 1.936}, {"member": "Ru", "note": "In [Ru(C₅H₇O₂)₂(H₂O)₂]⁺.", "B3LYP-D4": 1.976}, {"member": "In", "note": "In [In(C₅H₇O₂)₂(H₂O)₂]⁺.", "B3LYP-D4": 2.129}, {"member": "Ce", "note": "In [Ce(C₅H₇O₂)₂(H₂O)₄]⁺.", "B3LYP-D4": 2.412}]}]}